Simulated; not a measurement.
{"formula": "Hf3RhPd2Al3", "space_group": "P-62m", "property": "electric field gradients and quadrupole couplings", "method": {"name": "r²SCAN", "program": "our DFT code", "known_error": "In our tests on 74 crystals, 83 quadrupole couplings of various elements lay typically 10% from the measured ones, and within 25% four times in five, though small ones can be far off."}, "notes": ["The gradients are for atoms at rest. Vzz is the tensor's principal value of largest size. A coupling is the size of eQVzz/h, for the isotope's tabulated quadrupole moment Q (Stone, IAEA, INDC(NDS)-0833, 2021).", "Spin–orbit coupling is left out, which can move the gradients at and beside Hf. In our tests it moved some heavy elements' by next to nothing, and Bi's in Bi₂Se₃ by over half.", "The gradient at Pd is what is left of large parts that cancel. In our repeats of gradients over 0.3 × 10²¹ V/m² that passed our other checks, our DFT code's and VASP's sizes differed by over a quarter at 3 of 36 sites of Pd and 12 of 55 of Pt."], "caution": "Some of these results are doubtful; see the notes after them.", "structure": {"cell": {"a": 7.146, "c": 3.494}, "sites": [["Hf", "3f", 0.3997, 0, 0], ["Rh", "1a", 0, 0, 0], ["Pd", "2d", "1/3", "2/3", 0.5], ["Al", "3g", 0.7436, 0, 0.5]], "relaxed_in": "r²SCAN", "starting_structure": "a calculated one from the Open Quantum Materials Database"}, "values": {"sites": {"Hf": {"Vzz_1e21_V_per_m2": 5.62, "asymmetry": 0.28, "isotope": "177Hf", "quadrupole_coupling_size_MHz": 458, "highest_NQR_line_MHz": 97.4}, "Rh": {"Vzz_1e21_V_per_m2": 8.28, "asymmetry": 0.0}, "Pd": {"Vzz_1e21_V_per_m2": 14.9, "asymmetry": 0.0, "isotope": "105Pd", "quadrupole_coupling_size_MHz": 238, "highest_NQR_line_MHz": 71.3}, "Al": {"Vzz_1e21_V_per_m2": 0.53, "asymmetry": 0.09, "Vzz_axis": "along c", "isotope": "27Al", "quadrupole_coupling_size_MHz": 1.88, "highest_NQR_line_MHz": 0.564}}}, "ground_state": {"method": "r²SCAN", "program": "our DFT code", "energy_above_hull_meV_per_atom": 22, "magnetic_order": "none"}, "notes_on_the_results": {"notes": ["By Löwdin's projections, Al's p orbital along the axis of Vzz holds 0.80 electrons, and the two across it 0.85 each on average. These counts move charge from anions to cations, so they compare only between sites with like neighbours, and to about 0.03 electron. In our tests an imbalance of under 0.2 electron followed the gradient poorly.", "At Hf, Rh and Pd, a coarser mesh of k-points may change the gradient by up to a quarter, or by 0.04 × 10²¹ V/m² where it is small."]}, "run_times": {"this_property": ["Our DFT code, r²SCAN single point with electric field gradients (9 atoms, 3,312 k-points): 25 s on 16 vCPUs (AMD EPYC).", "Our DFT code, r²SCAN single point with electric field gradients (9 atoms, 1,458 k-points): 71 s on 4 vCPUs (AMD EPYC).", "Our DFT code, r²SCAN single point (9 atoms, 735 k-points): 53 s on 4 vCPUs (AMD EPYC).", "Together these used 15 vCPU-minutes."]}}